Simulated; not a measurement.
{"material": "amorphous C₈₆H₁₄ at 2.292 g/cm³", "nominal_atomic_percent": {"C": 86.0, "H": 14.0}, "how_its_cells_were_made": "Learned potentials (NEPs) cooled 6 melts of about 114 atoms (starting temperature 4000 K) at 140 to 560 K/ps, at the stated density. Of several coolings of each, the amorphous one of lowest energy was annealed by the learned potential PET-MAD. The amorphous ones were 4 from NEP89. VASP, in r²SCAN+rVV10 without spin, then relaxed each glass's atoms at 0 K. Springs hindered gas molecules from forming while it was hot. The density is an input. So fast a quench leaves far more dangling bonds than a real film has, and the composition may really crystallise or unmix.", "cell": "Number 4 of 4. One cell's values scatter about the glass's.", "atoms_in_the_cell": {"C": 98, "H": 16}, "structure": {"method": "A learned potential's quench, last relaxed in r²SCAN+rVV10 by our DFT code.", "cubic_cell_side_angstrom": 9.526, "positions_angstrom": {"C": [[5.83, 3.22, 0.97], [1.72, 7.31, 8.91], [5.59, 4.17, 4.78], [8.63, 8.52, 7.12], [2.46, 1.95, 7.19], [0.38, 8.52, 6.44], [1.27, 5.22, 7.39], [0.98, 3.6, 2.36], [5.97, 4.13, 8.06], [3.42, 3.9, 7.77], [3.88, 1.35, 6.77], [3.17, 9.47, 0.22], [5.85, 0.71, 2.14], [9.0, 4.55, 0.73], [2.46, 4.44, 6.75], [8.17, 7.36, 7.93], [2.24, 7.48, 5.18], [5.15, 8.87, 4.2], [7.53, 5.23, 3.59], [0.33, 3.15, 6.69], [5.6, 9.14, 1.19], [5.72, 4.42, 9.52], [4.79, 6.59, 0.27], [3.65, 0.94, 3.03], [1.13, 7.43, 6.04], [8.82, 0.96, 5.79], [9.21, 7.66, 0.8], [8.72, 2.32, 6.43], [2.75, 6.07, 4.68], [8.49, 6.19, 6.93], [7.9, 0.03, 6.58], [7.28, 0.98, 3.61], [4.6, 2.78, 1.6], [3.41, 3.53, 1.58], [0.05, 1.29, 3.54], [8.66, 5.44, 9.21], [1.47, 1.49, 4.04], [2.77, 7.75, 8.12], [6.55, 0.42, 6.7], [5.52, 9.04, 7.01], [1.5, 5.89, 8.78], [0.59, 0.17, 5.77], [5.03, 2.31, 6.86], [4.8, 3.78, 7.18], [3.74, 6.37, 3.53], [7.25, 3.94, 7.57], [1.64, 0.27, 4.87], [8.34, 5.62, 4.61], [1.64, 3.91, 3.66], [1.07, 8.19, 0.3], [1.86, 5.1, 0.5], [4.66, 1.56, 2.32], [8.48, 1.16, 4.33], [0.28, 5.55, 4.92], [2.29, 1.48, 2.76], [1.74, 3.01, 6.22], [7.21, 1.36, 2.08], [3.37, 5.14, 5.75], [7.46, 2.75, 6.81], [2.96, 2.75, 8.32], [0.48, 6.15, 6.36], [6.14, 0.22, 3.56], [7.99, 8.54, 1.17], [1.93, 2.78, 4.72], [3.58, 6.88, 2.33], [7.07, 2.73, 1.32], [4.04, 7.4, 1.2], [0.17, 4.22, 7.46], [7.66, 6.32, 5.71], [3.4, 8.95, 8.38], [8.42, 4.85, 7.84], [0.09, 0.75, 2.21], [4.28, 0.04, 7.43], [4.6, 4.55, 5.84], [6.68, 7.28, 8.19], [9.08, 2.3, 0.08], [8.78, 6.8, 9.2], [5.17, 6.44, 3.92], [6.12, 7.18, 9.45], [6.0, 5.2, 3.7], [6.3, 1.84, 6.71], [6.58, 7.17, 5.67], [8.33, 0.47, 1.43], [1.4, 0.61, 1.82], [2.32, 2.98, 2.34], [1.49, 5.27, 4.26], [3.82, 9.26, 3.89], [1.83, 9.29, 0.75], [4.47, 5.25, 0.2], [2.6, 8.77, 4.63], [6.68, 8.2, 0.91], [0.77, 4.57, 1.26], [4.27, 8.84, 0.97], [8.54, 0.95, 9.5], [5.87, 7.55, 6.97], [8.33, 3.22, 0.72], [5.66, 7.53, 4.56], [3.22, 4.71, 0.79]], "H": [[3.02, 2.69, 4.67], [7.56, 0.93, 9.02], [3.53, 2.2, 9.06], [0.14, 2.93, 2.4], [1.79, 1.12, 7.43], [6.56, 5.06, 0.29], [9.21, 0.3, 8.96], [3.12, 7.12, 7.31], [4.95, 6.97, 6.99], [5.18, 3.28, 4.29], [3.81, 1.08, 5.7], [6.5, 3.84, 5.25], [0.55, 2.53, 9.26], [5.64, 4.82, 2.74], [7.93, 4.73, 2.72], [9.43, 7.04, 1.68]]}}, "density": {"method": "It's an input.", "g_per_cm3": 2.29}, "pressure": {"method": "The static pressure at that density, in r²SCAN+rVV10 by our DFT code.", "known_error": "It was within 1.5 GPa of VASP's in 19 films. It depends on the quench, and isn't a prediction of a deposited film's stress.", "gpa": 0.1}, "thermal_conductivity": {"method": "Calculated by the harmonic theory of Allen and Feldman, in r²SCAN+rVV10 without spin, by our plane-wave PAW DFT code. That relaxed the cell's atoms again at its volume, to 0.003 eV/Å, and found its force constants by perturbation theory, at 500 eV and the k-point (¼, ¼, ¼). They were interpolated to 4×4×4 wavevectors. The long-ranged forces of the Born charges are left out in this cell, where the filled and empty levels at that k-point, which may be a defect's, lie within 0.5 eV, and the levels there are smeared by 0.05 eV. A mode's diffusivity sums its couplings to the others by the heat flux, and we gave that sum's delta function a Gaussian's standard deviation of 2.7 meV, which is four spacings of the lower half of the modes. The modes have Bose–Einstein statistics, and the structure is frozen at every temperature. Anharmonicity, the long free paths of sound waves, any electrons' heat and a film's interfaces are left out.", "known_error": "It failed its check, and can read far too low. For 17 films of silicon nitride, silicon and carbon at room temperature, it gave a median 0.7 of the measured value, and 0.4 to 1.0 for eight in ten. It told them apart no better than one constant does. Hydrogenated silicon came out at a third of the measured value, and a bulk diamond-like carbon at under a tenth. Three carbon films read 0.8 to 1.5 at room temperature, and 0.4 to 0.9 at 100 K.", "cautions": ["Some of these results are doubtful; see the notes after them."], "at_300_k_w_per_m_k": 1.61, "along_x_y_and_z_at_300_k_w_per_m_k": [2.18, 1.51, 1.14], "by_temperature_w_per_m_k": {"100 K": 0.414, "150 K": 0.741, "200 K": 1.07, "250 K": 1.36, "300 K": 1.61, "400 K": 1.99, "500 K": 2.24, "600 K": 2.41}, "notes_on_the_results": {"cautions": ["In this cell, halving or doubling the Gaussian changes the value at 100 K by 26%."]}}, "notes_on_the_results": {"remarks": ["2 of the 6 melts ended with crystallites or stacked layers, and are left out."]}, "run_times": ["r²SCAN+rVV10 relaxation, perturbation theory and Allen–Feldman sums in our DFT code (114 atoms): 381 s on 16 vCPUs (AMD EPYC)."]}